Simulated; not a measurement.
{"series": "Ions by the loss of iPr from As(iPr)X2, in the gas", "what_changes": "the ligand X", "about": "These values are gathered from the members' own records, and the series may have further members that aren't given here. A pair of members is compared in the methods that have both. The methods disagree on it if two put it in opposite orders, each by more than any stated margin, and it's otherwise too close to tell if one is within that margin. Signs are counted likewise. A percentage is null where the mean size is within the margin. Agreement between methods doesn't show that they're right.", "quantities": [{"quantity": "the threshold at 0 K of dissociative attachment, with the electron on what is lost, in eV", "methods_and_checks": ["A threshold is the least energy that an electron has to bring for the parts at rest, with no barrier or resonance calculated, and a negative one means that the step gives out energy. Single points in PySCF, in a triple-zeta basis with diffuse functions (quadruple zeta for CCSD(T)), on ωB97X-D3(BJ) structures, with a shared spin–orbit shift and, unless the value is vertical, zero-point energy. A member may never have been made. Each ion has the lowest form that any start reached. Other isomers weren't searched for, and may lie lower. Thresholds of attachment aren't checked against measurements."], "members": [{"member": "e⁻ + AsH2(iPr) → AsH2 + iPr⁻ (X = H)", "ωB97M-V": 2.72, "PBE0-D3(BJ)": 2.77, "r²SCAN-D4": 2.62, "B2GP-PLYP-D3(BJ)": 2.76, "CCSD(T)": 2.69}, {"member": "e⁻ + AsMe2(iPr) → AsMe2 + iPr⁻ (X = Me)", "ωB97M-V": 2.81, "PBE0-D3(BJ)": 2.83, "r²SCAN-D4": 2.68, "B2GP-PLYP-D3(BJ)": 2.85, "CCSD(T)": 2.82}, {"member": "e⁻ + As(iPr)Cl2 → AsCl2 + iPr⁻ (X = Cl)", "ωB97M-V": 2.79, "PBE0-D3(BJ)": 2.82, "r²SCAN-D4": 2.66, "B2GP-PLYP-D3(BJ)": 2.85, "CCSD(T)": 2.8}], "agreement": {"margin": 0.05, "all methods": {"on_each_member's_sign": {"agree": 3, "disagree": 0}, "on_each_pair's_order": {"agree": 1, "disagree": 0, "too_close_to_tell": 2}}, "PBE0-D3(BJ) against ωB97M-V": {"on_each_member's_sign": {"agree": 3, "disagree": 0}, "on_each_pair's_order": {"agree": 1, "disagree": 0, "too_close_to_tell": 2}, "mean_difference": 0.0333, "mean_absolute_difference_as_percent_of_the_mean_size": 1.2, "mean_absolute_difference_in_changes_between_members_as_percent_of_their_mean_size": 33.3}, "r²SCAN-D4 against ωB97M-V": {"on_each_member's_sign": {"agree": 3, "disagree": 0}, "on_each_pair's_order": {"agree": 1, "disagree": 0, "too_close_to_tell": 2}, "mean_difference": -0.12, "mean_absolute_difference_as_percent_of_the_mean_size": 4.3, "mean_absolute_difference_in_changes_between_members_as_percent_of_their_mean_size": 33.3}, "B2GP-PLYP-D3(BJ) against ωB97M-V": {"on_each_member's_sign": {"agree": 3, "disagree": 0}, "on_each_pair's_order": {"agree": 2, "disagree": 0, "too_close_to_tell": 1}, "mean_difference": 0.0467, "mean_absolute_difference_as_percent_of_the_mean_size": 1.7, "mean_absolute_difference_in_changes_between_members_as_percent_of_their_mean_size": 22.2}, "CCSD(T) against ωB97M-V": {"on_each_member's_sign": {"agree": 3, "disagree": 0}, "on_each_pair's_order": {"agree": 2, "disagree": 0, "too_close_to_tell": 1}, "mean_difference": -0.00333, "mean_absolute_difference_as_percent_of_the_mean_size": 0.6, "mean_absolute_difference_in_changes_between_members_as_percent_of_their_mean_size": 44.4}}}, {"quantity": "the threshold at 0 K of dissociative ionisation, in eV", "methods_and_checks": ["A threshold is the least energy that an electron has to bring for the parts at rest, with no barrier or resonance calculated, and a negative one means that the step gives out energy. Single points in PySCF, in a triple-zeta basis with diffuse functions (quadruple zeta for CCSD(T)), on ωB97X-D3(BJ) structures, with a shared spin–orbit shift and, unless the value is vertical, zero-point energy. A member may never have been made. Each ion has the lowest form that any start reached. Other isomers weren't searched for, and may lie lower. The check that follows covers only the members that are marked as within it. On 16 measured thresholds of dissociative ionisation (of halomethanes, three hydrides and three carbonyls), ωB97M-V is off by a mean of 0.25 eV (2.1%), which passes the limit of 3% that was set beforehand, as do its trends."], "members": [{"member": "e⁻ + AsH2(iPr) → AsH2⁺ + iPr + 2 e⁻ (X = H)", "ωB97M-V": 11.73, "PBE0-D3(BJ)": 11.86, "r²SCAN-D4": 11.87, "B2GP-PLYP-D3(BJ)": 11.76, "CCSD(T)": 11.81}, {"member": "e⁻ + AsMe2(iPr) → AsMe2⁺ + iPr + 2 e⁻ (X = Me)", "ωB97M-V": 10.29, "PBE0-D3(BJ)": 10.28, "r²SCAN-D4": 10.21, "B2GP-PLYP-D3(BJ)": 10.33, "CCSD(T)": 10.45}, {"member": "e⁻ + As(iPr)Cl2 → AsCl2⁺ + iPr + 2 e⁻ (X = Cl)", "ωB97M-V": 11.11, "PBE0-D3(BJ)": 11.08, "r²SCAN-D4": 10.9, "B2GP-PLYP-D3(BJ)": 11.1, "CCSD(T)": 11.18}], "agreement": {"margin": 0.05, "all methods": {"on_each_member's_sign": {"agree": 3, "disagree": 0}, "on_each_pair's_order": {"agree": 3, "disagree": 0}}, "PBE0-D3(BJ) against ωB97M-V": {"on_each_member's_sign": {"agree": 3, "disagree": 0}, "on_each_pair's_order": {"agree": 3, "disagree": 0}, "mean_difference": 0.03, "mean_absolute_difference_as_percent_of_the_mean_size": 0.5, "mean_absolute_difference_in_changes_between_members_as_percent_of_their_mean_size": 11.1}, "r²SCAN-D4 against ωB97M-V": {"on_each_member's_sign": {"agree": 3, "disagree": 0}, "on_each_pair's_order": {"agree": 3, "disagree": 0}, "mean_difference": -0.05, "mean_absolute_difference_as_percent_of_the_mean_size": 1.3, "mean_absolute_difference_in_changes_between_members_as_percent_of_their_mean_size": 24.3}, "B2GP-PLYP-D3(BJ) against ωB97M-V": {"on_each_member's_sign": {"agree": 3, "disagree": 0}, "on_each_pair's_order": {"agree": 3, "disagree": 0}, "mean_difference": 0.02, "mean_absolute_difference_as_percent_of_the_mean_size": 0.2, "mean_absolute_difference_in_changes_between_members_as_percent_of_their_mean_size": 3.5}, "CCSD(T) against ωB97M-V": {"on_each_member's_sign": {"agree": 3, "disagree": 0}, "on_each_pair's_order": {"agree": 3, "disagree": 0}, "mean_difference": 0.103, "mean_absolute_difference_as_percent_of_the_mean_size": 0.9, "mean_absolute_difference_in_changes_between_members_as_percent_of_their_mean_size": 6.2}}}, {"quantity": "the threshold at 0 K of dissociative attachment, with the electron on what remains, in eV", "methods_and_checks": ["A threshold is the least energy that an electron has to bring for the parts at rest, with no barrier or resonance calculated, and a negative one means that the step gives out energy. Single points in PySCF, in a triple-zeta basis with diffuse functions (quadruple zeta for CCSD(T)), on ωB97X-D3(BJ) structures, with a shared spin–orbit shift and, unless the value is vertical, zero-point energy. A member may never have been made. Each ion has the lowest form that any start reached. Other isomers weren't searched for, and may lie lower. Thresholds of attachment aren't checked against measurements."], "members": [{"member": "e⁻ + AsH2(iPr) → AsH2⁻ + iPr (X = H)", "ωB97M-V": 1.24, "PBE0-D3(BJ)": 1.2, "r²SCAN-D4": 1.04, "B2GP-PLYP-D3(BJ)": 1.28, "CCSD(T)": 1.24}, {"member": "e⁻ + AsMe2(iPr) → AsMe2⁻ + iPr (X = Me)", "ωB97M-V": 1.88, "PBE0-D3(BJ)": 1.85, "r²SCAN-D4": 1.69, "B2GP-PLYP-D3(BJ)": 1.9, "CCSD(T)": 1.89}, {"member": "e⁻ + As(iPr)Cl2 → AsCl2⁻ + iPr (X = Cl)", "note": "The methods disagree on the spin of AsCl2⁻: the triplet is lower in r²SCAN-D4, by up to 0.04 eV. The relaxed AsCl2⁻ is taken as the singlet in every method.", "ωB97M-V": 0.74, "PBE0-D3(BJ)": 0.75, "r²SCAN-D4": 0.63, "B2GP-PLYP-D3(BJ)": 0.79, "CCSD(T)": 0.78}], "agreement": {"margin": 0.05, "all methods": {"on_each_member's_sign": {"agree": 3, "disagree": 0}, "on_each_pair's_order": {"agree": 3, "disagree": 0}}, "PBE0-D3(BJ) against ωB97M-V": {"on_each_member's_sign": {"agree": 3, "disagree": 0}, "on_each_pair's_order": {"agree": 3, "disagree": 0}, "mean_difference": -0.02, "mean_absolute_difference_as_percent_of_the_mean_size": 2.1, "mean_absolute_difference_in_changes_between_members_as_percent_of_their_mean_size": 4.4}, "r²SCAN-D4 against ωB97M-V": {"on_each_member's_sign": {"agree": 3, "disagree": 0}, "on_each_pair's_order": {"agree": 3, "disagree": 0}, "mean_difference": -0.167, "mean_absolute_difference_as_percent_of_the_mean_size": 13.0, "mean_absolute_difference_in_changes_between_members_as_percent_of_their_mean_size": 7.9}, "B2GP-PLYP-D3(BJ) against ωB97M-V": {"on_each_member's_sign": {"agree": 3, "disagree": 0}, "on_each_pair's_order": {"agree": 3, "disagree": 0}, "mean_difference": 0.0367, "mean_absolute_difference_as_percent_of_the_mean_size": 2.8, "mean_absolute_difference_in_changes_between_members_as_percent_of_their_mean_size": 2.6}, "CCSD(T) against ωB97M-V": {"on_each_member's_sign": {"agree": 3, "disagree": 0}, "on_each_pair's_order": {"agree": 3, "disagree": 0}, "mean_difference": 0.0167, "mean_absolute_difference_as_percent_of_the_mean_size": 1.3, "mean_absolute_difference_in_changes_between_members_as_percent_of_their_mean_size": 3.5}}}]}